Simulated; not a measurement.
{"formula": "La2Pd6Cu", "space_group": "C2/m", "property": "orbital make-up of the electronic states", "method": {"name": "r²SCAN, with Löwdin's projections of the states", "program": "our DFT code", "known_error": "In our tests on 61 crystals, our DFT code and VASP agreed within 0.05 eV on a centre and 1 point on a share nine times in ten, but another choice of orbitals often changes a share by 10 to 60% of itself, and typically moves a centre by 0.1 eV, or by 0.3 for an early metal's d and 0.7 for a metal's p."}, "notes": ["Our DFT code projects the states on free atoms' orbitals, made orthogonal by Löwdin's method, and our own script averages over energy, so counts and shares are approximate.", "A shell's centre is the mean energy of the middle 80% of its filled states, over all its element's atoms, and its marks are the means around their 10% and 90% points. Its count includes its share of the bonds, so a formally empty shell has one too.", "Energies are from the Fermi level, and states are counted down to −12 eV, or −17 for La 5d. A shell may have gaps between its marks, so its centre is a mean and needn't be a level. Weight in a distant band can pull a mark far out, and the centre too.", "Densities of states are of both spins, and are converged to about 5%, except beside narrow peaks and in dips. Those at the Fermi level are averaged over about 0.1 eV, so beside a steep edge they take in its tail.", "The rest of the states lies in shells that aren't named, such as most elements' outer s, or in no orbital, as between the atoms. Most metals' empty p shells aren't projected on, so their neighbours' counts and shares take in part of that weight.", "The d shell of La is wide enough to take in part of the neighbours' states, so its weight in the filled states and at the Fermi level can be too high.", "The f shell of La is empty in the free atom, so its count is mixed in from other states, and its weight in the filled states and at the Fermi level depends much on the projection."], "values": {"filled_shells": {"La 5d": {"electrons_per_atom": 2.0, "centre_eV": -2.79, "lower_mark_eV": -4.5, "upper_mark_eV": -0.6}, "La 4f": {"electrons_per_atom": 0.2, "centre_eV": -2.31, "lower_mark_eV": -4.0, "upper_mark_eV": -0.7}, "Pd 4d": {"electrons_per_atom": 9.3, "centre_eV": -2.77, "lower_mark_eV": -4.3, "upper_mark_eV": -1.1}, "Cu 3d": {"electrons_per_atom": 9.7, "centre_eV": -2.42, "lower_mark_eV": -3.8, "upper_mark_eV": -1.1}}, "states_at_the_fermi_level_per_eV_per_atom": 0.28, "mean_states_per_eV_per_atom_in_ranges_from_the_fermi_level": {"−1.5 to 0 eV": 0.99, "−0.3 to 0 eV": 0.38, "0 to 0.3 eV": 0.29, "0 to 1.5 eV": 0.39}, "shares_at_the_fermi_level_percent": {"Pd 4d": 31, "La 5d": 23, "Cu 3d": 6, "La 4f": 3, "the rest": 38}, "states_at_the_fermi_level_per_eV_per_atom_of_its_element": {"La 5d": 0.3, "La 4f": 0.034, "Pd 4d": 0.13, "Cu 3d": 0.15}}, "structure": {"cell": {"a": 9.789, "b": 5.685, "c": 6.252, "beta": 104.15}, "sites": [["La", "4i", 0.3596, 0, 0.1707], ["Pd", "4i", 0.1201, 0, 0.688], ["Pd", "8j", 0.1335, 0.2559, 0.3175], ["Cu", "2a", 0, 0, 0]], "relaxed_in": "r²SCAN", "starting_structure": "a calculated one from the Alexandria database"}, "ground_state": {"method": "r²SCAN", "program": "our DFT code", "energy_above_hull_meV_per_atom": 57, "magnetic_order": "none"}, "notes_on_the_results": {"notes": ["Within 1.5 eV of the Fermi level the density of states, per eV and atom and averaged over about 0.1 eV, is highest (1.99) at the lower end of that range. Within 1.5 eV of the Fermi level it is lowest (0.25) at +0.40 eV."]}, "run_times": {"this_property": ["Our DFT code, r²SCAN single point with density of states (9 atoms, 294 k-points, 2,156-point k-mesh for the density of states): 2.4 min on 16 vCPUs (Intel Xeon)."]}}